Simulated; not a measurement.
{"formula": "BaCaSnSb2", "space_group": "Cmc2_1", "property": "refractive index and optical absorption", "method": {"name": "r²SCAN+rVV10 by independent particles, moved to HSE06's gap, without excitons, local fields, phonons or spin–orbit coupling", "program": "dft", "known_error": "In our test on PbTe, whose gap spin–orbit coupling nearly closes, this method falsely made it a solar cell of 28% efficiency."}, "notes": ["If p, d or f levels of Sb form a band edge, spin–orbit coupling mixes them, which can shrink the spread between polarisations.", "Coordinates of k are in the reciprocal axes of the conventional cell.", "The remaining notes are on the crystal's structure and ground state.", "The ground state's two gaps alone don't show whether spin–orbit coupling has inverted the bands.", "With spin–orbit coupling a gap in r²SCAN+rVV10 is usually too narrow, unless the bands are inverted, so it needn't be nearer the real one than the gap without."], "caution": "Some of these results are doubtful; see the notes after them.", "values": {"refractive_index_at_long_wavelengths": 4.55, "electronic_permittivity": 20.7, "refractive_index_at_589_nm": 3.88, "refractive_index_at_589_nm_by_polarisation": {"along a": 2.78, "along b": 4.28, "along c": 4.61}, "birefringence_at_long_wavelengths": 1.675, "birefringence_at_589_nm": 1.829, "abbe_number": null, "onset_of_direct_absorption_at_1_per_μm_eV": 0.35, "onset_above_band_gap_eV": 0.02, "onset_of_direct_absorption_at_10_per_μm_eV": 0.98, "direct_absorption_at_589_nm_per_μm": 42, "efficiency_of_an_ideal_solar_cell_0.5_μm_thick_by_direct_absorption_percent": 6.4}, "structure": {"cell": {"a": 4.923, "b": 20.054, "c": 7.078}, "sites": [["Ba", "4a", 0, 0.2084, 0], ["Ca", "4a", 0, 0.4261, 0.107], ["Sn", "4a", 0, 0.0443, 0.2737], ["Sb", "4a", 0, 0.1671, 0.5112], ["Sb", "4a", 0, 0.4176, 0.5556]], "relaxed_in": "r²SCAN+rVV10", "starting_structure": "a calculated one from the Open Quantum Materials Database"}, "ground_state": {"method": "r²SCAN+rVV10", "program": "dft", "energy_above_hull_meV_per_atom": 62, "magnetic_order": "none"}, "notes_on_the_results": {"notes": ["Spin–orbit coupling takes much of HSE06's gap, so this spectrum, which lacks it, may be far from the real one.", "Every transition is moved up by 0.06 eV, which makes the least direct gap 0.33 eV, as in HSE06. That is also its band gap.", "The transition across r²SCAN+rVV10's least direct gap, at a point near k = (0.05, 0.04, 0), is allowed: its Kane energy 2|p|²/m is 1.32 eV, as a mean over polarisations (2.8 along a, 0.00 along b and 1.1 along c).", "Some polarisation reaches 1 per μm at 0.34 eV, and at 0.50 eV all of them do, a spread of 0.16 eV. By axis, it is first reached at 0.34 eV along a, 0.50 eV along b and 0.35 eV along c.", "Up to 7 eV, the mean ε₂, smoothed, has peaks of 15 at 1.3 eV and 17 at 2.6 eV.", "Light of 589 nm lies above the direct gap, so the index there is the real part of a complex one, which we haven't tested and which can change fast with the wavelength. The mean index doesn't rise from 656 nm to 486, where it is 4.06 and 3.70, so it has no Abbe number.", "Sunlight (AM1.5G) offers 68.3 mA/cm² above the band gap of 0.33 eV, of which a film 500 nm thick on a mirror, with no reflection at its front, absorbs 67.7. With only the radiative loss of a perfect absorber with that gap, a film's efficiency would be 6.4%.", "Spin–orbit coupling, which is left out, narrows the least direct gap by 0.18 eV, and may move the onsets by as much. A solar cell's efficiency could be far from this one.", "Spin–orbit coupling may invert these bands, which would make this spectrum's edge false.", "The onsets share the error of HSE06's gap. In our tests on 27 semiconductors to which it gave under 1 eV, HSE06 missed the measured gap by 0.2 eV on average.", "The remaining notes are on the crystal's structure and ground state.", "In r²SCAN+rVV10, a gap as narrow as this crystal's is often half the real one, or less."]}, "run_times": {"this_property": ["HSE06 single point with band energies, 5 runs (10 atoms, 48 k-points): from 45 s (bands at 2 k-points) to 83 s (bands at 11 k-points) on 16 vCPUs (AMD EPYC), summing to 5.5 min.", "r²SCAN+rVV10 single point with independent-particle optics, 2 runs (10 atoms, 135 k-points): 69 s (1 k-point for the optics, 34 empty bands) and 22 min (80 empty bands) on 4 vCPUs (AMD EPYC).", "Together these used 3.0 vCPU-hours."]}}